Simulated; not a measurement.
{"material": "amorphous SiO₂/largely crystalline HfO₂ with an oxide layer of 75% B and 25% Ba", "family": "dipole layers between amorphous silica and largely crystalline hafnia", "design": {"dopant": "B", "codopant": "Ba", "share": 25}, "added_cations_1e14_per_cm2": {"B": 5.44, "Ba": 1.81}, "method": "Learned potentials made this structure. NEP89 quenched the two films, and PET-MAD relaxed them, and then, with every mass set to 25 u, melted the middle of the stack at 5000 K, held it at 3200 K for 4.5 ps, cooled it to 1400 K in 9 ps and then to 100 K, and relaxed it. r²SCAN at 500 eV (PAW, Γ point, dipole correction) then relaxed it for up to 12 steps, towards 0.12 eV/Å. Atoms tagged 0 stayed where the potentials put them, and those tagged 2 moved as one body. The undoped stacks' and crystalline oxides' values were calculated beforehand in the DFT code, with the same PAW files. A threshold shift is the vacuum step of a blank, which is the same stack with a layer of HfO₂, less this stack's.", "check_against_measurements": "This method missed its check: for six elements, differences between mean shifts were 0.32 V off, where 0.25 was allowed and predicting no change gives 0.44. That supports a large change's direction, and not its size. The other quantities are unchecked. No measured shift was compared for B. No measured shift was compared for Ba.", "limits": "There is no silicon channel, gate metal or fixed charge, and the layer was put at the interface by hand. The potentials have no explicit long-range electrostatics. PET-MAD's energies favour large dipoles more than r²SCAN's do, so it probably exaggerates differences between layers. The slab's free faces can set its gap. The melt's height is fixed by an assumed volume for each oxide, which the added thickness mostly repeats.", "note": "This is one small glass. Its step scatters from glass to glass by 0.6 to 1.2 V, depending on the layer, so only the mean of many is a prediction. A state's shares are as the DFT code divides it among the atoms, and another division would give other shares.", "zero_of_the_shifts": "The blank only adds HfO₂ to HfO₂, which should shift nothing, yet its vacuum step lies 0.26 ± 0.05 V from that of the stack with no layer, for an unknown cause. So the zero of these shifts is unsure by about that much, and those from the blank were mostly more negative than the measured ones.", "threshold_shift_of_all_cells_V": {"mean": -0.662, "standard_error": 0.083, "cells": 128, "mean_from_the_stack_with_no_layer": -0.397}, "r2SCAN": {"vacuum_step_hafnia_less_silica_eV": -0.715, "slab_gap_eV": 4.271, "highest_filled_state_shares": {"O": 0.95, "Si": 0.0, "Hf": 0.05, "B": 0.0, "Ba": 0.0}, "lowest_empty_state_shares": {"O": 0.43, "Si": 0.0, "Hf": 0.52, "B": 0.02, "Ba": 0.02}, "threshold_shift_V": -1.212, "largest_force_left_eV_per_angstrom": 0.09, "dopants": {"B": {"effective_coordination_number": 2.99, "oxygen_bond_angstrom": 1.371, "share_of_its_oxygens_on_Si": 0.29, "share_of_its_oxygens_on_Hf": 0.65}, "Ba": {"effective_coordination_number": 3.2, "oxygen_bond_angstrom": 2.56, "share_of_its_oxygens_on_Si": 0.25, "share_of_its_oxygens_on_Hf": 0.75}}, "Si_O_Si_bridges": 43, "oxygens_on_one_Si": 10, "O_O_bonds": 0}, "structure_from_the_learned_potentials": {"cell_angstrom": [10.5, 10.5, 29.0], "elements": "O O O O Si O O Si Si Si O O Si O O O O Si Si O O O O O Si Si O Si O O O O O Si Si Si O Si Si Si Si O O O O O O Si O O O O O O O O O O Si Si Si O O Si O O Si O O O Si O O O O O Hf O O Hf O O O O Hf O O O O O O O Hf O Hf O Hf O O Hf O O Hf Hf Hf Hf O Hf Hf O O Hf O O Hf O O O O O O Hf Hf O Hf O O O O O Hf Hf Hf O O Hf O Hf O O Hf O O O B O B O B Ba O O O O O O B B O B O O Ba", "tags": "1011010000011000100100010110010101111111100011011001010111101110100100012111122221221221111122111222111211122112121221212111211212122222122112221111111111111111111", "positions_angstrom": [[3.2, 7.453, 9.314], [8.428, 9.501, 7.418], [1.199, 2.54, 9.63], [5.077, 6.185, 14.99], [6.46, 1.243, 5.941], [6.983, 6.422, 11.177], [7.334, 5.438, 5.658], [0.918, 10.482, 6.455], [5.293, 10.36, 8.186], [8.407, 6.592, 6.116], [3.147, 2.494, 6.024], [10.204, 6.148, 12.871], [7.307, 7.995, 11.235], [2.041, 4.934, 5.994], [6.105, 4.55, 7.908], [6.341, 0.931, 7.534], [5.213, 0.105, 9.759], [0.314, 2.493, 8.268], [7.405, 8.448, 8.113], [1.756, 10.234, 10.076], [0.814, 1.424, 7.178], [8.409, 8.034, 5.286], [5.873, 8.886, 7.724], [4.666, 5.238, 10.104], [0.693, 5.272, 6.862], [4.57, 8.62, 12.406], [5.515, 1.526, 12.022], [3.574, 0.929, 6.069], [9.287, 2.164, 8.661], [5.298, 2.738, 9.64], [3.861, 0.274, 7.545], [3.546, 9.792, 11.961], [2.281, 0.068, 5.557], [0.575, 9.49, 9.251], [4.241, 7.548, 15.238], [9.838, 4.634, 12.442], [2.066, 5.858, 10.639], [1.638, 6.884, 9.423], [8.994, 1.182, 9.918], [9.215, 7.327, 13.452], [2.079, 10.351, 11.658], [7.872, 6.982, 7.608], [10.147, 10.115, 5.507], [5.003, 0.852, 5.271], [6.098, 8.883, 11.898], [0.511, 7.973, 9.808], [0.218, 3.897, 7.527], [5.806, 1.445, 10.488], [1.865, 1.456, 12.007], [9.927, 5.966, 6.091], [1.153, 6.205, 8.09], [4.128, 7.17, 11.831], [7.592, 0.254, 5.281], [0.947, 9.499, 12.47], [3.555, 4.084, 8.035], [7.46, 1.206, 10.348], [4.559, 8.574, 14.003], [8.04, 6.607, 14.29], [0.796, 2.392, 11.196], [6.264, 4.364, 6.276], [3.634, 6.394, 10.523], [9.694, 10.258, 9.591], [8.581, 8.238, 12.225], [4.898, 4.13, 8.948], [9.802, 1.703, 11.264], [6.743, 2.852, 5.826], [3.355, 4.049, 6.409], [0.638, 3.827, 11.908], [0.94, 9.397, 7.659], [4.732, 4.597, 5.721], [8.635, 9.6, 5.808], [7.547, 8.51, 9.726], [4.607, 9.565, 21.914], [6.88, 7.054, 17.711], [8.815, 5.872, 17.965], [8.587, 4.352, 20.124], [9.912, 4.058, 17.599], [7.376, 0.819, 23.673], [2.078, 9.563, 21.707], [0.836, 2.565, 23.296], [7.376, 7.821, 23.685], [8.58, 4.68, 11.417], [7.376, 4.314, 23.679], [4.933, 4.319, 23.722], [7.219, 9.364, 19.679], [4.932, 7.813, 23.724], [4.612, 2.567, 21.908], [5.451, 2.21, 19.044], [0.297, 2.2, 17.477], [8.592, 7.891, 20.048], [8.424, 4.368, 15.864], [8.148, 0.812, 19.977], [6.081, 2.566, 23.302], [9.854, 9.565, 21.916], [4.409, 4.011, 18.4], [6.318, 2.936, 14.717], [7.236, 2.821, 19.664], [4.934, 0.818, 23.724], [7.327, 6.074, 21.724], [6.08, 9.565, 23.305], [3.311, 4.465, 20.067], [3.32, 7.897, 19.98], [9.607, 0.863, 18.313], [0.831, 6.066, 23.298], [4.291, 0.876, 18.073], [1.568, 8.742, 16.502], [3.342, 0.543, 19.926], [3.493, 7.816, 22.193], [6.076, 6.066, 23.305], [0.817, 4.942, 18.644], [8.431, 2.617, 18.102], [8.74, 7.817, 22.207], [10.229, 8.394, 14.221], [7.326, 9.567, 21.72], [7.527, 6.101, 19.649], [4.61, 6.068, 21.905], [10.188, 4.319, 23.726], [8.953, 7.833, 16.669], [2.129, 7.819, 23.671], [0.328, 0.086, 19.572], [9.856, 6.069, 21.912], [2.181, 6.049, 19.465], [2.01, 9.614, 19.586], [3.758, 6.005, 18.1], [3.496, 4.317, 22.19], [5.474, 9.743, 18.697], [6.17, 4.622, 19.322], [2.083, 2.568, 21.707], [6.084, 7.61, 20.006], [2.129, 4.313, 23.664], [4.857, 7.729, 18.438], [3.498, 0.816, 22.19], [8.744, 4.318, 22.205], [10.189, 0.817, 23.725], [9.859, 2.569, 21.912], [0.834, 9.563, 23.297], [1.392, 7.898, 18.338], [8.746, 0.817, 22.202], [2.129, 0.814, 23.661], [5.509, 3.915, 16.598], [6.663, 5.028, 14.757], [2.08, 6.072, 21.712], [10.187, 7.814, 23.729], [7.331, 2.572, 21.718], [8.188, 6.914, 17.347], [8.166, 9.804, 17.841], [9.066, 9.12, 17.064], [3.229, 2.582, 17.681], [7.362, 5.263, 11.807], [1.934, 2.062, 15.558], [5.232, 1.476, 16.297], [9.322, 3.772, 13.748], [1.412, 9.967, 14.766], [6.636, 4.719, 12.797], [2.615, 7.44, 15.441], [10.199, 9.844, 16.823], [5.675, 2.711, 15.91], [9.505, 4.148, 15.068], [4.712, 8.33, 16.565], [0.714, 9.304, 13.808], [2.62, 10.118, 17.506], [0.219, 4.17, 15.682], [7.404, 1.173, 13.33]]}, "structure_after_r2SCAN": {"cell_angstrom": [10.5, 10.5, 29.0], "elements": "O O O O Si O O Si Si Si O O Si O O O O Si Si O O O O O Si Si O Si O O O O O Si Si Si O Si Si Si Si O O O O O O Si O O O O O O O O O O Si Si Si O O Si O O Si O O O Si O O O O O Hf O O Hf O O O O Hf O O O O O O O Hf O Hf O Hf O O Hf O O Hf Hf Hf Hf O Hf Hf O O Hf O O Hf O O O O O O Hf Hf O Hf O O O O O Hf Hf Hf O O Hf O Hf O O Hf O O O B O B O B Ba O O O O O O B B O B O O Ba", "tags": "1011010000011000100100010110010101111111100011011001010111101110100100012111122221221221111122111222111211122112121221212111211212122222122112221111111111111111111", "positions_angstrom": [[3.22, 7.46, 9.295], [8.428, 9.501, 7.418], [1.223, 2.544, 9.607], [5.356, 6.298, 15.218], [6.46, 1.243, 5.941], [7.096, 6.427, 11.193], [7.334, 5.438, 5.658], [0.918, 10.482, 6.455], [5.293, 10.36, 8.186], [8.407, 6.592, 6.116], [3.147, 2.494, 6.024], [10.338, 6.247, 12.824], [7.387, 8.007, 11.245], [2.041, 4.934, 5.994], [6.105, 4.55, 7.908], [6.341, 0.931, 7.534], [5.237, 0.123, 9.76], [0.314, 2.493, 8.268], [7.405, 8.448, 8.113], [1.82, 10.21, 10.092], [0.814, 1.424, 7.178], [8.409, 8.034, 5.286], [5.873, 8.886, 7.724], [4.693, 5.262, 10.088], [0.693, 5.272, 6.862], [4.641, 8.619, 12.428], [5.576, 1.56, 12.044], [3.574, 0.929, 6.069], [9.287, 2.164, 8.661], [5.309, 2.746, 9.651], [3.861, 0.274, 7.545], [3.642, 9.821, 11.994], [2.281, 0.068, 5.557], [0.617, 9.496, 9.266], [4.35, 7.539, 15.297], [9.979, 4.713, 12.469], [2.099, 5.872, 10.634], [1.661, 6.887, 9.415], [9.028, 1.191, 9.932], [9.377, 7.437, 13.447], [2.178, 10.387, 11.664], [7.872, 6.982, 7.608], [10.147, 10.115, 5.507], [5.003, 0.852, 5.271], [6.162, 8.869, 11.904], [0.541, 7.977, 9.813], [0.218, 3.897, 7.527], [5.834, 1.457, 10.505], [1.958, 1.502, 11.954], [9.927, 5.966, 6.091], [1.153, 6.205, 8.09], [4.159, 7.193, 11.819], [7.592, 0.254, 5.281], [1.079, 9.602, 12.56], [3.555, 4.084, 8.035], [7.495, 1.21, 10.365], [4.66, 8.532, 14.028], [8.253, 6.733, 14.361], [0.855, 2.423, 11.183], [6.264, 4.364, 6.276], [3.66, 6.416, 10.514], [9.741, 10.273, 9.611], [8.671, 8.284, 12.21], [4.898, 4.13, 8.948], [9.853, 1.738, 11.265], [6.743, 2.852, 5.826], [3.355, 4.049, 6.409], [0.725, 3.868, 11.875], [0.94, 9.397, 7.659], [4.732, 4.597, 5.721], [8.635, 9.6, 5.808], [7.57, 8.517, 9.722], [5.09, 9.791, 22.042], [7.235, 7.29, 17.714], [9.158, 6.058, 18.046], [9.045, 4.59, 20.254], [10.351, 4.268, 17.67], [7.858, 1.045, 23.802], [2.561, 9.79, 21.836], [1.318, 2.792, 23.424], [7.858, 8.047, 23.814], [8.674, 4.684, 11.505], [7.858, 4.54, 23.808], [5.415, 4.546, 23.851], [7.666, 9.587, 19.798], [5.415, 8.04, 23.853], [5.094, 2.794, 22.037], [5.931, 2.424, 19.17], [0.757, 2.414, 17.573], [9.029, 8.116, 20.153], [8.784, 4.572, 15.969], [8.623, 1.031, 20.104], [6.563, 2.792, 23.431], [10.337, 9.791, 22.045], [4.87, 4.22, 18.535], [6.748, 3.047, 14.827], [7.716, 3.042, 19.797], [5.416, 1.044, 23.853], [7.81, 6.3, 21.853], [6.562, 9.791, 23.434], [3.766, 4.682, 20.186], [3.813, 8.113, 20.091], [10.113, 1.069, 18.471], [1.313, 6.292, 23.427], [4.734, 1.094, 18.231], [2.199, 8.874, 16.646], [3.858, 0.747, 20.091], [3.975, 8.042, 22.322], [6.558, 6.293, 23.434], [1.258, 5.204, 18.692], [8.916, 2.835, 18.237], [9.222, 8.044, 22.335], [10.352, 8.495, 14.226], [7.808, 9.793, 21.849], [7.964, 6.314, 19.773], [5.092, 6.294, 22.034], [10.671, 4.546, 23.855], [9.384, 8.033, 16.795], [2.612, 8.045, 23.8], [0.839, 0.395, 19.77], [10.338, 6.296, 22.041], [2.634, 6.261, 19.585], [2.482, 9.859, 19.72], [4.208, 6.195, 18.216], [3.978, 4.543, 22.319], [5.949, 9.918, 18.685], [6.631, 4.836, 19.438], [2.565, 2.794, 21.836], [6.522, 7.83, 20.078], [2.612, 4.539, 23.793], [5.289, 7.939, 18.508], [3.98, 1.042, 22.319], [9.226, 4.544, 22.334], [10.672, 1.044, 23.854], [10.341, 2.796, 22.041], [1.317, 9.79, 23.426], [1.891, 8.117, 18.489], [9.229, 1.043, 22.331], [2.612, 1.04, 23.79], [5.95, 4.065, 16.693], [6.972, 5.157, 14.911], [2.562, 6.298, 21.84], [10.669, 8.04, 23.858], [7.814, 2.798, 21.847], [8.564, 7.121, 17.416], [8.682, 10.001, 17.997], [9.601, 9.287, 17.249], [3.69, 2.799, 17.814], [7.476, 5.312, 11.898], [2.388, 2.205, 15.697], [5.647, 1.624, 16.414], [9.559, 3.906, 13.835], [1.696, 9.896, 14.857], [6.783, 4.856, 12.948], [2.744, 7.326, 15.46], [10.764, 9.974, 17.066], [6.106, 2.844, 16.022], [9.822, 4.284, 15.143], [4.519, 8.497, 16.642], [0.914, 9.329, 13.903], [3.042, 10.434, 17.684], [0.563, 4.267, 15.705], [7.578, 1.302, 13.282]]}, "run_times": ["melt and quench of 2 cells with the learned potential PET-MAD, 64 runs (163 atoms): 2,264 to 5,945 s each on 4 vCPUs (AMD EPYC, Intel Xeon).", "r²SCAN relaxation, 128 runs (163 atoms): 100 to 1,123 s each on 16 vCPUs (AMD EPYC, Intel Xeon).", "HSE06 single point, 4 runs (163 atoms): 363 to 443 s each on 16 vCPUs (AMD EPYC)."]}